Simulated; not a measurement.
{"formula": "LiB2N2H11", "space_group": "P2_1/c", "property": "dielectric response", "method": {"name": "r²SCAN perturbation theory for the field, and r²SCAN+rVV10 finite displacements for the vibrations, at 0 K", "program": "dft"}, "notes": ["Harmonic stretches of bonds to H lie several per cent above the real ones.", "Any group that turns in the real crystal, and would add to the static permittivity, is held here in one orientation.", "The indices and the reflectance, at normal incidence, hold well below the gap and above the vibrations, and the polarisability is by Clausius and Mossotti's relation. A single permittivity is a mean over directions, and the single index and the reflectance follow from the mean electronic permittivity. The principal indices are listed lowest first, and the birefringence is their spread.", "Tensors have x along a and y in the plane of a and b, and a Born tensor is that of the atom at its site's listed position, with a row for each direction of the field. An element's sites are numbered in the structure's order.", "The listed frequencies are harmonic, at Γ and transverse, with each degenerate set given once. Stability away from Γ wasn't calculated.", "The remaining notes are on the crystal's structure and ground state.", "The gap in r²SCAN+rVV10 is typically 20 to 30% too narrow, by our tests."], "caution": "Some of these results are doubtful; see the notes after them.", "structure": {"cell": {"a": 6.765, "b": 14.346, "c": 5.021, "beta": 99.48}, "sites": [["Li", "4e", 0.0903, 0.0828, 0.1999], ["B", "4e", 0.0611, 0.587, 0.7746], ["B", "4e", 0.4291, 0.1445, 0.0994], ["N", "4e", 0.0038, 0.6516, 0.9945], ["N", "4e", 0.4554, 0.1237, 0.7967], ["H", "4e", 0.0828, 0.2055, 0.5883], ["H", "4e", 0.0827, 0.0367, 0.821], ["H", "4e", 0.1185, 0.6282, 0.5842], ["H", "4e", 0.129, 0.6834, 0.0942], ["H", "4e", 0.1971, 0.5344, 0.8751], ["H", "4e", 0.2746, 0.1891, 0.0933], ["H", "4e", 0.344, 0.0818, 0.7011], ["H", "4e", 0.4105, 0.5925, 0.7158], ["H", "4e", 0.419, 0.0707, 0.2159], ["H", "4e", 0.4278, 0.6893, 0.2921], ["H", "4e", 0.4528, 0.1842, 0.6884]], "relaxed_in": "r²SCAN+rVV10", "starting_structure": "a calculated one from the Materials Project"}, "values": {"static_permittivity": 4.42, "electronic_permittivity": 2.5, "ionic_permittivity": 1.93, "refractive_index": 1.58, "principal_refractive_indices": [1.569, 1.58, 1.593], "birefringence": 0.024, "reflectance_below_the_gap": 0.051, "electronic_polarisability_Å3_per_formula_unit": 9.56, "static_permittivity_tensor": [[5.37, 0, 0.31], [0, 4.31, 0], [0.31, 0, 3.6]], "electronic_permittivity_tensor": [[2.54, 0, 0], [0, 2.5, 0], [0, 0, 2.46]], "born_charges_e": [{"site": "Li", "mean": 0.96, "tensor": [[0.87, 0.11, -0.01], [0.15, 0.97, -0.05], [-0.02, 0, 1.04]]}, {"site": "B1", "mean": 0.72, "tensor": [[0.54, -0.11, -0.14], [-0.09, 0.75, 0.16], [-0.12, 0.25, 0.87]]}, {"site": "B2", "mean": 0.6, "tensor": [[0.53, 0.02, -0.12], [-0.03, 0.46, 0.07], [-0.1, 0.08, 0.82]]}, {"site": "N1", "mean": -0.98, "tensor": [[-0.84, 0.14, 0.28], [0.14, -0.88, -0.23], [0.32, -0.23, -1.23]]}, {"site": "N2", "mean": -0.67, "tensor": [[-0.69, 0.06, 0.15], [0.06, -0.57, -0.01], [0.17, -0.06, -0.76]]}, {"site": "H1", "mean": 0.22, "tensor": [[0.3, -0.05, -0.07], [-0.01, 0.16, -0.06], [-0.05, -0.02, 0.19]]}, {"site": "H2", "mean": -0.4, "tensor": [[-0.47, 0.13, -0.07], [0.17, -0.38, 0.11], [-0.14, 0.13, -0.34]]}, {"site": "H3", "mean": -0.41, "tensor": [[-0.32, -0.09, 0.15], [-0.05, -0.32, 0.07], [0.14, 0.15, -0.57]]}, {"site": "H4", "mean": 0.24, "tensor": [[0.23, -0.05, 0.01], [-0.05, 0.16, -0.06], [-0.04, -0.12, 0.33]]}, {"site": "H5", "mean": -0.39, "tensor": [[-0.44, 0.19, -0.15], [0.23, -0.45, 0.13], [-0.06, 0.07, -0.28]]}, {"site": "H6", "mean": -0.34, "tensor": [[-0.51, 0.17, -0.04], [0.18, -0.3, 0.03], [0.03, -0.03, -0.21]]}, {"site": "H7", "mean": 0.33, "tensor": [[0.46, 0.06, -0.01], [0.03, 0.28, 0], [0.02, 0.01, 0.26]]}, {"site": "H8", "mean": 0.41, "tensor": [[0.72, 0.14, 0], [0.11, 0.31, 0.02], [-0.05, 0, 0.21]]}, {"site": "H9", "mean": -0.33, "tensor": [[-0.2, -0.08, 0.06], [-0.03, -0.5, 0.1], [0.05, 0.15, -0.28]]}, {"site": "H10", "mean": -0.33, "tensor": [[-0.41, 0.16, -0.06], [0.18, -0.3, 0.08], [-0.14, 0.14, -0.29]]}, {"site": "H11", "mean": 0.36, "tensor": [[0.24, 0.01, 0.01], [0.02, 0.59, -0.05], [-0.01, -0.09, 0.25]]}], "infrared_active_frequencies_cm-1": [40, 52, 87, 111, 113, 130, 153, 162, 180, 181, 190, 196, 213, 220, 229, 255, 262, 278, 280, 302, 309, 358, 359, 371, 381, 459, 470, 482, 483, 540, 542, 731, 735, 740, 745, 813, 829, 829, 847, 881, 894, 934, 939, 1051, 1061, 1086, 1090, 1092, 1096, 1158, 1160, 1164, 1171, 1199, 1199, 1205, 1209, 1249, 1252, 1274, 1281, 1305, 1305, 1403, 1412, 1597, 1603, 1630, 1638, 1655, 1659, 2249, 2252, 2262, 2264, 2320, 2331, 2397, 2399, 2432, 2438, 2448, 2460, 3360, 3364, 3421, 3422, 3448, 3449, 3473, 3473, 3509, 3511], "permittivity_that_each_adds": [0.0, 0.01, 0.1, 0.03, 0.03, 0.01, 0.08, 0.01, 0.24, 0.02, 0.0, 0.13, 0.0, 0.11, 0.19, 0.08, 0.01, 0.07, 0.1, 0.03, 0.15, 0.02, 0.04, 0.01, 0.04, 0.0, 0.07, 0.01, 0.06, 0.01, 0.0, 0.0, 0.0, 0.0, 0.0, 0.03, 0.0, 0.0, 0.0, 0.02, 0.0, 0.0, 0.0, 0.02, 0.0, 0.0, 0.0, 0.01, 0.0, 0.02, 0.0, 0.0, 0.0, 0.0, 0.01, 0.0, 0.0, 0.0, 0.0, 0.01, 0.0, 0.01, 0.0, 0.01, 0.0, 0.0, 0.0, 0.0, 0.0, 0.0, 0.0, 0.0, 0.01, 0.0, 0.01, 0.01, 0.01, 0.0, 0.0, 0.0, 0.01, 0.01, 0.0, 0.0, 0.0, 0.0, 0.0, 0.0, 0.0, 0.0, 0.0, 0.0, 0.0], "other_optical_frequencies_cm-1": [46, 77, 87, 104, 110, 130, 144, 145, 155, 166, 178, 184, 193, 211, 220, 232, 241, 250, 252, 254, 267, 278, 299, 302, 325, 333, 367, 375, 452, 464, 487, 492, 525, 525, 728, 732, 740, 747, 822, 829, 829, 857, 890, 908, 934, 936, 1059, 1069, 1083, 1092, 1096, 1103, 1156, 1160, 1168, 1173, 1201, 1201, 1208, 1209, 1250, 1251, 1281, 1281, 1310, 1311, 1409, 1419, 1601, 1605, 1629, 1636, 1654, 1659, 2245, 2246, 2259, 2263, 2313, 2315, 2398, 2398, 2432, 2439, 2458, 2459, 3361, 3366, 3421, 3427, 3448, 3449, 3473, 3474, 3509, 3511], "highest_polar_longitudinal_frequency_cm-1": 3511}, "ground_state": {"method": "r²SCAN+rVV10", "program": "dft", "energy_above_hull_meV_per_atom": 42, "magnetic_order": "none"}, "notes_on_the_results": {"notes": ["Of the 1.93 that the ions add to the mean permittivity, 0.24 comes from the vibration at 180 cm⁻¹ (kinetic energy 46% B, 33% H and 20% N) and 0.19 from that at 229 cm⁻¹ (59% H, 26% B and 14% N). The lowest vibration that adds 0.1 or more is at 87 cm⁻¹ (39% N, 30% B, 16% H and 15% Li), and adds 0.10. The polar vibrations' mean frequency, weighted by what each adds and taken over inverse squares, is 200 cm⁻¹. That leaves out those under 87 cm⁻¹, which together add only 0.02.", "The lowest optical vibration's kinetic energy is 43% N, 29% B, 16% H and 12% Li, and the highest one's 92% H.", "The lowest vibration at Γ, at 40 cm⁻¹, is too near zero to tell whether the crystal would distort.", "The structure's symmetry forbids piezoelectricity."], "on_the_method": {"known_error": "In our tests against measurements, in r²SCAN, electronic permittivities of main-group and closed-shell compounds were typically 4% too high (65 crystals), and static ones under 20 were 4% off (85, mostly measured at room temperature), but no tested crystal was molecular or hydrogen-bonded."}}, "run_times": {"this_property": ["r²SCAN+rVV10 finite-difference Γ-point phonons with their ground state (64 atoms, 20 k-points): 13 min on 16 vCPUs (Intel Xeon).", "r²SCAN DFPT permittivity and Born charges with their ground state (64 atoms, 20 k-points, further k-points of its own for the field's response): 24 s on 16 vCPUs (AMD EPYC).", "Together these used 3.7 vCPU-hours."]}}